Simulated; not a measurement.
{"what": "The passage of one He atom from the gas through graphene with a four-atom hole (one C and its three neighbours).", "series": ["Gases through graphene with a four-atom hole (one C and its three neighbours) (the gas changes)", "He through openings in graphene (the opening changes)"], "method": "Plane-wave PAW DFT in VASP 6.6.1, with Gaussian smearing of 0.05 eV, and a correction of the energy for the cell's dipole. Structures, and every value that names no other method, are from r²SCAN+rVV10 on a shifted 2×2 k-mesh, at its own lattice constant. Structures, paths and vibrations are on quicker settings (450 eV, coarser grids and softer datasets), and the values under energies are single points at 500 eV. At each minimum and top the next lower total moment was tried too. So was the next higher, if the free guest and the empty sheet have that much, if moments were opposed, or if the gap for turning a spin was under 1.2 eV. Where a low-lying state had two or more unpaired electrons on separate atoms, one start with those opposed was tried as well. The values of HSE06+D3(BJ), rev-vdW-DF2, RPBE+D3(0) are single points at those structures, from r²SCAN+rVV10's lowest spin state and any of another total within 0.4 eV, and not their own minima or saddles. HSE06's coarse exchange grid moves a helium atom's energy with its place, so each of its values counts from the lone atom at that same place. D3 is added by the library dftd3, with no three-body term. Each value under energies includes the change that r²SCAN+rVV10 gave on a shifted 4×4 k-mesh. The periodic cell is neutral, with one guest, and the sheet free-standing, with no substrate or field. Spin is collinear, with no spin–orbit coupling. Energies are static, with no zero-point or thermal terms, except where they say so.", "search": "The learned potential PET-MAD-S 1.6 proposed the structures. It relaxed the gas from 36 random places and turns within the sheet, each at a fixed height and within 2.7 Å of the defect's middle, and from ten above it. From 1 of the lowest of those in which the gas and the sheet stayed whole, it pulled the gas out to both sides, which gave 1 whole way through. r²SCAN+rVV10 followed the lowest from end to end, by our own optimiser: each image was relaxed across the path, with a spring to its proposed place, and the saddles of any highest humps were then converged with no spring. A saddle's order was tested only in the gas's own vibrations. Minima were relaxed in r²SCAN+rVV10 with every atom free and the cell fixed. No way was tried on which the gas comes out in pieces or changes atoms with the sheet, and reactions weren't searched for, so a lower route or minimum may exist.", "lab_check": "This kind missed four of its five marks against measurements, in r²SCAN+rVV10, one of them only for want of two rates. The barriers out of bilayer silica's cage for Ar, Kr and Xe are 1% under, 11% over and 22% over those that we infer from release temperatures on Ru (Zhong et al., Adv. Funct. Mater. 29, 1806583), so their rise from Ar to Xe is 57% too steep. Ten wells on graphene are 19% deeper in all than values scaled from graphite's, and neon's twice as deep. Three wells' heights are within 4%. Of twelve measured limits on rates through perfect sheets, ten are met, and for two we have no rate. We found no measured barrier for a known vacancy, boundary or hole, so those are unchecked.", "known_errors": "The search can miss a lower path or minimum. Eight random cases were searched again, harder and from another seed: seven gave the same within 2 meV, and one a top 16% higher. In cells 1.8 times as large, three cases on graphene and h-BN had tops and wells within 7%. The other functionals are at the main one's lattice constant, so part of their spread is strain. In graphene and h-BN, RPBE gains about 0.8 eV for each Å by which the sheet's bonds lengthen in all, which can be most of a low barrier, and rev-vdW-DF2 a third of that. On the chalcogenides that turns the relaxations' noise into up to 0.01 eV, or all of helium's well. ", "definitions": "Energies count from the free, relaxed gas and the empty sheet, unless they say otherwise. The path runs from above the sheet to below it. A height is that of the gas's centre of mass over the sheet's middle plane, as that lies about the opening. A well is a minimum in which the gas is whole, and none of its atoms lies within 1.2 times their covalent radii's sum of one of the sheet's. A minimum that fails that test counts as bonded, but for a noble gas's. The energy that is simply called the well's is that of the lowest before the path's first hump, or where the faces are alike, of any deeper one after its last, whose mirror image would come first. One within the opening is any between the first and last humps, and can lie outside the sheet. The contacts are the shortest, and the tightest for the atoms' covalent radii, and needn't be whole shells. An element's widening is the mean move, away from the gas and within the sheet's plane, of its atom that is nearest to the gas and any up to 0.3 Å further.", "empty_sheet": {"cell": "C68", "lattice_constant_A": 2.456, "faces_are_alike": true, "widest_straight_channel_radius_to_the_nuclei_A": 2.25, "buckling_A": 0.0, "cell_moment_muB": {"r²SCAN+rVV10": 1.0, "HSE06+D3(BJ)": 1.0, "rev-vdW-DF2": 0.01, "RPBE+D3(0)": 0.01}, "about_the_moments": "On the finer k-mesh r²SCAN+rVV10 gives the cell 1.22 μB, so these moments come partly from the coarser one.", "about": "It was relaxed from the lowest form that an earlier search, in our DFT code, had found from starts near the plain cut. One whose atoms have hopped to other sites could be lower.", "largest_move_as_the_opening_relaxed_A": 0.43}, "free_gas": {"moment_muB": 0}, "energies": {"top_over_the_free_gas_eV": {"r²SCAN+rVV10": 0.59, "HSE06+D3(BJ)": 0.63, "rev-vdW-DF2": 0.68, "RPBE+D3(0)": 0.75}, "well_over_the_free_gas_eV": {"r²SCAN+rVV10": -0.014, "HSE06+D3(BJ)": -0.016, "rev-vdW-DF2": -0.02, "RPBE+D3(0)": -0.024}, "top_over_the_well_eV": {"r²SCAN+rVV10": 0.61, "HSE06+D3(BJ)": 0.65, "rev-vdW-DF2": 0.7, "RPBE+D3(0)": 0.78}}, "agreement": {"top_over_the_free_gas": "The 4 functionals span 0.16 eV (27% of r²SCAN+rVV10's value), and agree on the sign.", "well_over_the_free_gas": "The 4 functionals span 0.010 eV (71% of r²SCAN+rVV10's value), and agree on the sign."}, "the_gas's_vibrations_per_cm": {"about": "Harmonic, with the sheet held still, and negative where imaginary. Those under about 100 are within the noise.", "at_the_top": [594, 599], "along_the_path": -267}, "what_zero_point_energy_would_add_to_the_top_eV": 0.074, "rates": {"about": "Passages a second through one opening, from the gas at 1 bar, by harmonic transition-state theory with no tunnelling: the prefactor times exp(−top/kT). The prefactor has the ideal gas's free energy, and its vibrations and zero-point energy, free and at the top, with the sheet held still and soft or imaginary modes taken as at least 50 cm⁻¹. It counts one saddle, however many alike there are, and assumes that the opening is empty, so it's rough, by a factor of ten or more. A method whose rate would exceed that at which the gas arrives at the channel is left out.", "at_25_C": {"the_gas's_entropy_J_per_mol_K": 126, "log10_of_arrivals_per_s": 9.1, "log10_of_the_prefactor_per_s": 6.1, "log10_of_the_rate_per_s": {"r²SCAN+rVV10": -3.9, "HSE06+D3(BJ)": -4.6, "rev-vdW-DF2": -5.4, "RPBE+D3(0)": -6.6}, "spread_in_decades": 2.7}, "at_400_C": {"the_gas's_entropy_J_per_mol_K": 143, "log10_of_arrivals_per_s": 8.9, "log10_of_the_prefactor_per_s": 6.5, "log10_of_the_rate_per_s": {"r²SCAN+rVV10": 2.1, "HSE06+D3(BJ)": 1.8, "rev-vdW-DF2": 1.4, "RPBE+D3(0)": 0.9}, "spread_in_decades": 1.2}}, "well_before_the_top": {"height_A": 2.55, "from_the_axis_A": 0.03, "closest_contacts_A": ["He to C 3.39", "He to C 3.39", "He to C 3.40", "He to C 3.41", "He to C 3.42", "He to C 3.43"], "bader_charge_e": -0.01, "largest_move_of_a_sheet_atom_A": 0.0, "cell_moment_muB": {"r²SCAN+rVV10": 1.0, "HSE06+D3(BJ)": 1.0, "rev-vdW-DF2": 0.01, "RPBE+D3(0)": 0.0}}, "top_of_the_path": {"height_A": 0.0, "from_the_axis_A": 0.0, "closest_contacts_A": ["He to C 2.27", "He to C 2.27", "He to C 2.27", "He to C 2.27", "He to C 2.27", "He to C 2.27"], "bader_charge_e": -0.03, "widening_A": {"C": 0.02}, "largest_move_of_a_sheet_atom_A": 0.02, "cell_moment_muB": {"r²SCAN+rVV10": 1.0, "HSE06+D3(BJ)": 1.0, "rev-vdW-DF2": 0.0, "RPBE+D3(0)": 0.38}, "about_the_moments": "On the finer k-mesh r²SCAN+rVV10 gives the cell 1.25 μB, so these moments come partly from the coarser one.", "energy_of_deforming_the_sheet_alone_eV": 0.01}, "path": {"about": "In r²SCAN+rVV10 on the quicker settings and the coarser mesh, with the smearing's entropy. Here energies count from the first image, in which the gas is already near the sheet, at about -0.01 eV from the free gas. The images include the saddles that were climbed. The others are only roughly relaxed, on springs, and can lie a few per cent over those. Of two humps that mirror each other only one was climbed.", "images_height_A": [3.0, 2.45, 1.91, 1.36, 0.82, 0.0, -0.82, -1.37, -1.91, -2.45, -3.0], "images_eV": [0.0, 0.0, 0.02, 0.13, 0.35, 0.61, 0.35, 0.13, 0.02, 0.0, 0.0], "images_cell_moment_muB": [1.0, 1.0, 1.0, 1.0, 1.0, 1.0, 1.0, 1.0, 1.0, 1.0, 1.0], "saddles": [{"height_A": 0.0, "eV": 0.61}]}, "structures": {"about": "Cartesian positions in Å, from r²SCAN+rVV10, of the guest and then of 24 of the sheet's atoms about its way.", "cell": [[14.737, 0.0, 0.0], [-7.368, 12.762, 0.0], [0.0, 0.0, 14.0]], "empty": ["C -0.87 2.08 0.00", "C -1.16 3.49 0.00", "C 1.37 -1.79 0.00", "C 2.45 -2.76 0.00", "C 2.23 -0.29 0.00", "C 3.61 -0.74 0.00", "C 0.87 2.08 0.00", "C 2.08 1.20 0.00", "C 0.00 4.28 0.00", "C 1.16 3.50 0.00", "C 3.71 -2.14 0.00", "C 3.50 2.02 0.00", "C 2.41 4.20 0.00", "C -4.85 -0.02 0.00", "C -3.61 -0.74 0.00", "C -2.44 -4.19 0.00", "C -3.71 -2.14 0.00", "C -2.45 -2.76 0.00", "C -2.24 -0.29 0.00", "C -3.50 2.02 0.00", "C -2.09 1.21 0.00", "C 0.00 -4.04 0.00", "C -1.37 -1.79 0.00", "C 0.00 -2.41 0.00"], "well_before_the_top": ["He -0.01 -0.03 2.55", "C -0.87 2.08 0.00", "C -1.16 3.49 0.00", "C 1.37 -1.79 0.00", "C 2.45 -2.76 0.00", "C 2.23 -0.29 0.00", "C 3.61 -0.74 0.00", "C 0.87 2.08 0.00", "C 2.08 1.20 0.00", "C 0.00 4.28 0.00", "C 1.16 3.50 0.00", "C 3.71 -2.14 0.00", "C 3.50 2.02 0.00", "C 2.41 4.20 0.00", "C -4.84 -0.02 0.00", "C -3.61 -0.74 0.00", "C -2.44 -4.19 0.00", "C -3.71 -2.14 0.00", "C -2.45 -2.76 0.00", "C -2.24 -0.29 0.00", "C -3.50 2.02 0.00", "C -2.09 1.21 0.00", "C 0.00 -4.04 0.00", "C -1.37 -1.79 0.00", "C 0.00 -2.41 0.00"], "top_of_the_path": ["He 0.00 0.00 0.00", "C -0.88 2.10 0.00", "C -1.17 3.50 0.00", "C 1.38 -1.80 0.00", "C 2.45 -2.76 0.00", "C 2.25 -0.29 0.00", "C 3.62 -0.74 0.00", "C 0.88 2.09 0.00", "C 2.09 1.21 0.00", "C 0.00 4.29 0.00", "C 1.17 3.50 0.00", "C 3.72 -2.15 0.00", "C 3.50 2.02 0.00", "C 2.41 4.21 0.00", "C -4.85 -0.02 0.00", "C -3.62 -0.74 0.00", "C -2.44 -4.19 0.00", "C -3.71 -2.15 0.00", "C -2.45 -2.76 0.00", "C -2.25 -0.29 0.00", "C -3.50 2.02 0.00", "C -2.10 1.21 0.00", "C 0.00 -4.04 0.00", "C -1.38 -1.81 0.00", "C 0.00 -2.42 0.00"]}, "run_times": ["r²SCAN+rVV10 relaxations of the perfect sheet's unit in VASP, at eight lattice constants (2 atoms): 292 s on 8 vCPUs (AMD EPYC).", "r²SCAN+rVV10 relaxation in VASP, with any trials of other spin states, 4 runs (68 to 69 atoms): 4,109 to 9,906 s each on 16 vCPUs (AMD EPYC, Intel Xeon).", "a search for resting places and paths, by the learned potential PET-MAD-S 1.6 (69 atoms): 186 s on 8 vCPUs (AMD EPYC).", "r²SCAN+rVV10 relaxation of one image across its path, in VASP, 12 runs (69 atoms): 325 to 1,958 s each on 16 vCPUs (AMD EPYC, Intel Xeon).", "r²SCAN+rVV10 search for a saddle in VASP, with the guest's vibrations and any trials of other spin states there (69 atoms): 2,872 s on 16 vCPUs (AMD EPYC).", "single points in VASP, with any trials of other spin states, by r²SCAN+rVV10, rev-vdW-DF2, RPBE+D3(0), 3 runs (68 to 69 atoms): 9,181 to 12,805 s each on 16 vCPUs (AMD EPYC).", "single points in VASP, with any trials of other spin states, by r²SCAN+rVV10, HSE06+D3(BJ), 3 runs (68 to 69 atoms): 8,887 to 12,272 s each on 32 vCPUs (AMD EPYC).", "single points in VASP, with any trials of other spin states, by r²SCAN+rVV10, HSE06+D3(BJ), 3 runs (1 atoms): 85 to 91 s each on 8 vCPUs (AMD EPYC).", "single points in VASP, with any trials of other spin states, by r²SCAN+rVV10 (68 atoms): 4,944 s on 16 vCPUs (AMD EPYC).", "single points in VASP, with any trials of other spin states, by r²SCAN+rVV10, rev-vdW-DF2, RPBE+D3(0) (1 atoms): 152 s on 8 vCPUs (AMD EPYC).", "single points in VASP, with any trials of other spin states, by r²SCAN+rVV10 (1 atoms): 49 s on 8 vCPUs (AMD EPYC)."]}